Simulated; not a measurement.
{"fragment": "Cu(Me-amd)", "formula": "CuC4H9N2", "covered_by": "C2H5*, 9 in the cell, or 6.2 a nm²", "abbreviations": {"Me-amd": "N,N'-dimethylacetamidinate, C4H9N2"}, "face": "θ-CuAl₂(001)", "about": "Part of a network of reactions for the thermal atomic layer deposition of CuAl2 on itself. The slab was cut from the crystal at rev-vdW-DF2's lattice (a = 6.044, c = 4.870 Å), and is 7.1 Å thick, with its lowest 55% of atoms held and Al outermost. In rev-vdW-DF2 it had the lowest surface energy of 29 endings of 9 low-index faces that aren't polar, each in its smallest cell, at chemical potentials midway between those of the film's equilibria with its two neighbouring solids. In rev-vdW-DF2's tests of this slab with Cl, CO and an adatom, a finer k-mesh than the energies' moved an energy of adsorption by up to 0.07 eV (5.8%), a wider cell (where the site was the same) by 0.02 eV (1.8%), and more held layers by 0.10 eV (8.0%), where the percentages are of those energies' mean size. The film is taken to be this form of the crystal, though it may grow in another, or be amorphous.", "method": "Plane-wave PAW DFT in our DFT code. rev-vdW-DF2 made the structures and vibrations, from starts that learned potentials proposed, and r²SCAN+rVV10, optB88-vdW and RPBE are single points on those structures. optB88-vdW is close kin to rev-vdW-DF2, so their agreement shows little. RPBE has no dispersion, so it binds large fragments too weakly, to the slab and to each other. A star marks what is adsorbed. Energies are electronic, with no zero-point energy unless they say so. PET-MAD ran with D3 dispersion. The slab is Al64Cu24, with its lowest 48 atoms held, in a cell of 1.46 nm² by 27.5 Å, with a dipole correction. Its k-mesh is 3×3 for structures and 3×3 for energies, which are extrapolated from a Gaussian smearing of 0.2 eV. Each energy had a search for lower electronic states. rev-vdW-DF2's also tested for a magnet, and the other methods have spin only where it found one. In a bond or a structure the slab's atoms are marked (s) and the layer's (l), and z is from the slab's highest atom under the layer alone. Atoms count as bonded within 1.22 times the sum of their covalent radii plus 0.1 Å, and hollows of different stacking aren't told apart. Wavenumbers are with the slab held still, so by the reduced mass the stretch of a bond to one of its atoms is too low, by up to about half where that atom is much the lighter. The layer is held still too, so the stretch of a heavy atom's bond to one of its light atoms can be several times too low. The layer's copies are spectators, and whatever the equation names is added to them. Every structure has that same count, which stay whole on the slab but are arranged anew, and its energy is taken against the layer alone, as its own search arranged it, which needn't be the lowest way. What is added can squeeze the spectators into the rest of a small cell, which can cost more than on a wide face at this coverage. Only a metal atom that is added, bare or in a complex, may bond to spectators, and not if one of its ligands is their like. Any other bond to one counts as another species, and so as another step. Whether such a layer would form, or last at a process's temperature, isn't tested here.", "the_layer_alone_in_rev-vdW-DF2": {"copies_by_their_bonds": {"C to 1 Al": 9}, "it_rebuilds_the_face": "It moves atoms of the slab by up to about 0.8 Å."}, "known_errors": ["Against 9 binding energies of H, O and small molecules on Ru, Rh and Ir, derived from measurements, the mean absolute error was 0.33 eV (29% of the mean size) in rev-vdW-DF2, 0.49 (43%) in r²SCAN+rVV10, 0.33 (29%) in optB88-vdW and 0.29 (25%) in RPBE. In rev-vdW-DF2, all of them were too strong. RPBE's error is mostly that of NH₃ and two alkanes, which it binds too weakly or not at all. In rev-vdW-DF2, 7 differences between them of over 0.2 eV (0.61 on average) were 25% off, and 100% had the right sign. So rev-vdW-DF2 missed our pass mark (0.2 eV and 25%, with differences under 50% off and 85% right in sign). Trends between faces are barely tested. No measured case had a halogen, a precursor or a large ligand, or was on Mo or a compound.", "In all 26 whole reactions that were checked against tabulated enthalpies (of metal halides, carbonyls and RuO₄), all four methods put the way from the gaseous precursor to the film too far uphill, by a mean 1.6 to 1.9 eV a molecule (47% to 57% of the mean size). Their spread doesn't show this error, and how it's shared among the steps is unknown.", "That check is of clean faces. Among spectators only two values were checked, water's binding among O on Ru and CO's barrier to burning among O on Rh (with 0.44 of a layer, against the measured 0.5), and the mean absolute error was 0.18 eV (20% of the mean size) in rev-vdW-DF2, 0.33 (37%) in r²SCAN+rVV10, 0.18 (21%) in optB88-vdW and 0.27 (30%) in RPBE. These are too few for a pass.", "A lower arrangement may exist. A fragment that is no step's reactant has seldom had such a start.", "Of 161 random states and tops on covered faces, a search twice as long from another seed found one lower by over 0.1 eV for 29 (18%), by 1.12 eV at most, and only a higher one for 25. It found one for 1 of the 2 that had none.", "In 14 random cases with no spin in the narrower cells, VASP's r²SCAN+rVV10 gave the saddles' heights over their two ends within 0.008 eV of this program's on average (1.0% of their mean size), and 0.04 eV at worst."], "search": "The learned potential PET-MAD relaxed 112 starts, and then 64 changes to the lowest. The starts brought the free molecule down onto the layer or into a hole in it, or took its poses from the clean face, so a lower form may lie behind a barrier. Some were set aside, as one of the slab's atoms left its site (11 starts); it broke up (3 starts); a spectator rose out of contact with the slab (2 starts). Another learned potential relaxed the lowest again. DFT relaxed 7 of the proposed structures. The given state is from one that was taken from the path of a step.", "reaction": "Cu(Me-amd)(g) → Cu(Me-amd)*", "its_energy_eV": {"covered": {"rev-vdW-DF2": -2.52, "r²SCAN+rVV10": -3.31, "optB88-vdW": -2.7, "RPBE": 0.14, "range": "3.45 eV, 159% of their mean size (0.79 eV without RPBE)", "signs": "differ, but only by RPBE's"}, "clean": {"rev-vdW-DF2": -4.42, "r²SCAN+rVV10": -4.83, "optB88-vdW": -4.48, "RPBE": -3.41}}, "rise_from_the_clean_face_eV": {"rev-vdW-DF2": 1.9, "r²SCAN+rVV10": 1.52, "optB88-vdW": 1.79, "RPBE": 3.55, "range": "2.03 eV, 93% of their mean size (0.38 eV without RPBE)", "signs": "agree"}, "entrance": "PET-MAD pressed the molecule through the layer onto the slab and lifted it off in several ways, and DFT relaxed only the highest point of the lowest one or two, with the height of its centre held and springs that keep its bonds from stretching far, which can raise it. A point whose layer then moved by over 0.8 Å is passed over, so the easiest way in may be lower. It lay 4.8 Å from the slab, and at -0.56 eV against the free molecule in rev-vdW-DF2. So no clear barrier over the gas was seen, but the potential may hide one further in. The layer moved by up to 0.4 Å in that relaxation, so a point further in may lie higher.", "in_rev-vdW-DF2": {"bonded": "Cu to 4 Al and 1 Cu; N to 1 Al", "bonded_on_the_clean_face": "Cu to 4 Al and 1 Cu; N to 1 Al", "bonds_to_the_slab_Å": {"Cu1–Cu(s)": [2.38], "Cu1–Al(s)": [2.47, 2.49, 2.55, 2.65], "N6–Al(s)": [1.95]}, "own_bonds_Å": {"C2–N6": 1.46, "N6–C7": 1.34, "C7–C8": 1.51, "Cu1–N12": 1.91, "C7–N12": 1.32, "N12–C13": 1.46}, "bader_charge_e": -1.19, "bader_charges_e": {"Cu1": -0.53, "C2": 0.33, "N6": -1.37, "C7": 1.03, "C8": 0.01, "N12": -1.13, "C13": 0.34}, "work_function_eV": {"the_layer_alone": 4.26, "with_it": 3.71}, "to_the_nearest_spectators_Å": ["H14–H(l) 1.98", "H4–H(l) 2.01", "H3–H(l) 2.12"], "structure_Å": "Cu1 0.00 0.00 0.70; C2 -3.43 2.21 2.53; H3 -3.95 2.63 1.66; H4 -3.29 3.02 3.25; H5 -4.10 1.45 2.97; N6 -2.17 1.64 2.07; C7 -1.39 1.02 2.97; C8 -1.66 1.14 4.45; H9 -0.97 1.87 4.90; H10 -1.49 0.17 4.95; H11 -2.68 1.46 4.67; N12 -0.32 0.35 2.56; C13 0.66 -0.08 3.55; H14 1.53 -0.46 3.01; H15 0.28 -0.88 4.20; H16 0.99 0.76 4.19; Cu(s) -0.16 0.32 -1.65; Al(s) -2.12 -0.84 -0.64; Al(s) -1.68 1.77 0.19; Al(s) 0.80 -1.91 -0.65; Al(s) 1.93 1.03 -0.60; H(l) 2.80 -1.94 3.38; H(l) -1.61 4.11 3.42; H(l) -6.01 2.11 1.74"}, "doubts": ["Some of these results are doubtful; see the notes after them."], "notes_on_the_results": {"doubts": ["Cu(Me-amd)*, with the layer, moves an atom of the slab by about 1.27 Å, so it doesn't simply lie on the face as that was cut.", "In rev-vdW-DF2 1 of 5 starts of Cu(Me-amd)* on the clean face didn't stay as they were. The lowest of those became Cu* + Me-amd*, 0.28 eV below the given state, which may be short-lived."]}, "run_times": ["a search for a fragment's layers with the learned potential PET-MAD (200 atoms): 8,650 s on 16 vCPUs (AMD EPYC).", "anneals by molecular dynamics, and relaxations with a learned potential, and not DFT (151 atoms): 154 s on one shared H100.", "relaxations with a learned potential, and not DFT, 2 runs (151 to 167 atoms): 1 to 3 s each on one shared H100.", "rev-vdW-DF2 relaxation of a slab in our DFT code, 5 runs (151 atoms): 136 to 405 s each on 16 vCPUs (AMD EPYC).", "rev-vdW-DF2 single point on a slab in our DFT code, with a search for lower electronic states, 7 runs (151 to 167 atoms): 75 to 520 s each on 16 vCPUs (AMD EPYC, Intel Xeon).", "a search for a fragment's poses with the learned potential PET-MAD (104 atoms): 930 s on 16 vCPUs (AMD EPYC).", "a search for a fragment's poses among spectators with the learned potential PET-MAD (167 atoms): 4,951 s on 16 vCPUs (Intel Xeon).", "rev-vdW-DF2 relaxation of a slab in our DFT code, 7 runs (167 atoms): 261 to 400 s each on 32 vCPUs (AMD EPYC, Intel Xeon).", "r²SCAN+rVV10 single point on a slab in our DFT code, with a search for lower electronic states, 4 runs (151 to 167 atoms): 181 to 354 s each on 16 vCPUs (AMD EPYC, Intel Xeon).", "optB88-vdW single point on a slab in our DFT code, with a search for lower electronic states, 4 runs (151 to 167 atoms): 62 to 115 s each on 16 vCPUs (AMD EPYC, Intel Xeon).", "RPBE single point on a slab in our DFT code, with a search for lower electronic states, 4 runs (151 to 167 atoms): 48 to 79 s each on 16 vCPUs (AMD EPYC, Intel Xeon).", "rev-vdW-DF2 force constants of an adsorbate by finite differences in our DFT code, 3 runs (167 atoms): 1,181 to 2,037 s each on 16 vCPUs (AMD EPYC, Intel Xeon).", "rev-vdW-DF2 relaxation with a molecule's height held in our DFT code, with the learned potential PET-MAD choosing the steps, 2 runs (167 atoms): 267 to 402 s each on 32 vCPUs (AMD EPYC)."]}